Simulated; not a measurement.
{"formula": "Y3Si3O10F", "space_group": "P2_1/c", "property": "spin–orbit splittings at the band edges", "method": {"name": "r²SCAN with spin–orbit coupling", "program": "dft", "known_error": "In our tests on 11 semiconductors with no atom heavier than tellurium, r²SCAN's split-off energies were typically 5% under the measured ones (in Carrier and Wei, arXiv:cond-mat/0403409), while its gaps are usually too narrow, and its spin splittings have had only one test against measurement (Sakano et al., arXiv:1205.3005)."}, "notes": ["The bands, and so the gap, were made self-consistent with spin–orbit coupling, with no atom moved.", "The crystal has an inversion, which with time reversal keeps every level twofold, so no band's spins are split.", "Coordinates of k are in the reciprocal axes of the conventional cell.", "The remaining notes are on the crystal's structure and ground state.", "The gap in r²SCAN is typically 20 to 30% too narrow, by our tests."], "values": {"r²SCAN_gap_without_the_coupling_eV": 5.94, "r²SCAN_gap_with_the_coupling_eV": 5.94, "valence_top_at": "zone-boundary point k = (0.5, 0, 0)", "conduction_bottom_at": "Γ", "valence_spin_splitting_meV": 0, "valence_spin_splitting_coefficient_α_eV_Å": 0, "conduction_spin_splitting_meV": 0, "conduction_spin_splitting_coefficient_α_eV_Å": 0}, "structure": {"cell": {"a": 7.331, "b": 11.161, "c": 11.934, "beta": 120.31}, "sites": [["Y", "4e", 0.0942, 0.2293, 0.1887], ["Y", "4e", 0.2444, 0.0318, 0.9817], ["Y", "4e", 0.3051, 0.098, 0.5039], ["Si", "4e", 0.2143, 0.5378, 0.2083], ["Si", "4e", 0.2165, 0.5862, 0.7407], ["Si", "4e", 0.3781, 0.7452, 0.1112], ["O", "4e", 0.0064, 0.6045, 0.1924], ["O", "4e", 0.011, 0.144, 0.8032], ["O", "4e", 0.1513, 0.0246, 0.1379], ["O", "4e", 0.1546, 0.0885, 0.6295], ["O", "4e", 0.2139, 0.6807, 0.4835], ["O", "4e", 0.3035, 0.6093, 0.1234], ["O", "4e", 0.3501, 0.55, 0.8918], ["O", "4e", 0.3875, 0.6772, 0.7317], ["O", "4e", 0.3957, 0.5218, 0.361], ["O", "4e", 0.3965, 0.2274, 0.3798], ["F", "4e", 0.2554, 0.2153, 0.0602]], "relaxed_in": "r²SCAN", "starting_structure": "a measured one from the Crystallography Open Database"}, "ground_state": {"method": "r²SCAN", "program": "dft", "energy_above_hull_meV_per_atom": 0, "magnetic_order": "none"}, "notes_on_the_results": {"notes": ["Without the coupling, neither edge is a threefold level that lies clear of the other bands, so no split-off energy is given."]}, "run_times": {"this_property": ["r²SCAN+SOC single point with band energies (68 atoms, 12 k-points, with a search for the band edges over many further k-points): 96 s on 16 vCPUs (AMD EPYC)."]}}